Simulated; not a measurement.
{"formula": "Ca11Zn4In9", "space_group": "Cmmm", "property": "Bader charges", "method": {"name": "r²SCAN, with Bader's analysis of the density", "program": "our DFT code", "known_error": "In our tests on over 100 crystals, our DFT code's and VASP's mean charges of an element differed by 0.01 e in the median, and by about 0.3 e at most, in perchlorates, where our DFT code's match a calculation with all the electrons."}, "notes": ["Sites are numbered by element in the order of the structure's list, and are given only where an element's atoms differ by 0.05 e or more.", "A Bader charge is not an oxidation state: in a salt it's usually smaller, and in an alloy it also counts how the atoms share the space.", "Our own script averages the atoms' charges, and gives any maximum of the density on a bond between two like atoms of a non-metal or metalloid to those atoms.", "Electrons between the atoms, as in an electride, count as an atom's unless the density has a maximum there."], "values": {"mean_charges_e": {"Ca": 1.3, "Zn": -1.0, "In": -1.15}, "charges_of_unlike_sites_e": {"In1": -0.85, "In2": -1.18, "In3": -1.19}, "mean_basin_volumes_Å3": {"Ca": 15.5, "Zn": 27.3, "In": 39.1}}, "structure": {"cell": {"a": 14.952, "b": 22.472, "c": 3.757}, "sites": [["Ca", "2a", 0, 0, 0], ["Ca", "4g", 0.306, 0, 0], ["Ca", "4i", 0, 0.1619, 0], ["Ca", "4i", 0, 0.3738, 0], ["Ca", "8p", 0.2348, 0.1747, 0], ["Zn", "8q", 0.1542, 0.3978, 0.5], ["In", "2c", 0.5, 0, 0.5], ["In", "8q", 0.1019, 0.269, 0.5], ["In", "8q", 0.1491, 0.0702, 0.5]], "relaxed_in": "r²SCAN", "starting_structure": "a calculated one from the Alexandria database"}, "ground_state": {"method": "r²SCAN", "program": "our DFT code", "energy_above_hull_meV_per_atom": 38, "magnetic_order": "none"}, "run_times": {"this_property": ["Our DFT code, r²SCAN single point with Bader charges (24 atoms, 168 k-points): 19 s on 16 vCPUs (AMD EPYC)."]}}